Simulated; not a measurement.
{"formula": "Ga5Al6", "space_group": "C2/m", "property": "optical response and colour of a metal", "method": {"name": "r²SCAN", "program": "dft", "known_error": "In our tests on 21 metals, its reflectance near 633 nm missed the measured one by 4 percentage points in the median, but by 19 to 28 in copper, TiN and AuAl₂, and in an earlier test by 38 in VN."}, "notes": ["The spectrum is that of independent particles, without local fields or spin–orbit coupling. The free electrons' damping isn't calculated, but taken as 0.1 eV. The transitions between bands are smeared by 0.1 eV, and their lifetimes, which would smooth peaks and dips, are left out.", "A reflectance is a flat surface's at normal incidence, and the colour is that of its mirror reflection in daylight. They and ε are means over polarisations. The film is free-standing and has that mean ε, and the sunlight is AM1.5G. The sphere is far smaller than the wavelength, and a value for a range is a mean over photon energy.", "The lowest plasmon is taken as the first energy at which ε₁ rises through zero with an ε₂ under 2, or under 5 if that zero is sharp. The strongest peak of energy loss can lie far higher. Over 8 eV ε₁ often grazes zero, so the plasmon can be many eV wide, and another zero could have counted. Its energy hasn't been tested against measurement."], "structure": {"cell": {"a": 7.932, "b": 10.348, "c": 4.912, "beta": 109.56}, "sites": [["Ga", "2a", 0, 0, 0], ["Ga", "4g", 0, 0.2858, 0], ["Ga", "4h", 0, 0.1448, 0.5], ["Al", "4i", 0.2975, 0, 0.8291], ["Al", "8j", 0.1971, 0.3639, 0.6554]], "relaxed_in": "r²SCAN", "starting_structure": "a calculated one from the Alexandria database"}, "values": {"unscreened_plasma_energy_of_free_electrons_eV": 9.19, "least_unscreened_plasma_energy_over_polarisations_eV": 8.34, "polarisation_of_plasmon_and_onset": "in the direction in which the crystal conducts best", "lowest_plasmon_eV": 14.57, "interband_onset_eV": null, "reflectance_percent": {"450 nm": 91, "550 nm": 91, "633 nm": 90, "650 nm": 90}, "permittivity_at_633_nm": {"ε1": -57, "ε2": 25}, "interband_ε2": {"0.5 eV": 261, "0.75 eV": 148, "1 eV": 95, "1.25 eV": 69, "1.5 eV": 47, "2 eV": 23, "3 eV": 6.4, "5 eV": 1.3}, "plasmonic_quality_−ε1/ε2_at_633_nm": 2.3, "colour_CIELAB": {"L*": 96, "a*": 0, "b*": 0, "C*": 0}, "sunlight_absorbed_by_an_opaque_piece_percent": 10, "daylight_through_a_10_nm_film_percent": 8, "width_of_hyperbolic_range_eV": 0.0, "absorption_of_a_small_sphere_in_water_um2_per_um3": {"400 to 700 nm": 2.4, "700 to 1350 nm": 0.79}, "mean_interband_ε2_from_800_to_2500_nm": 111}, "ground_state": {"method": "r²SCAN", "program": "dft", "energy_above_hull_meV_per_atom": 135, "magnetic_order": "none"}, "notes_on_the_results": {"notes": ["The free electrons' plasma energy is 9.19 eV (9.6 along c, 9.6 along b and 8.3 perpendicular to the bc plane). The plasmon is given for light polarised in the direction in which the crystal conducts best. With the transitions between bands, the lowest plasmon lies at 14.57 eV, where that polarisation's ε₁ rises through zero and ε₂, with the free electrons' part, is 0.04.", "For light polarised in the direction in which the crystal conducts best, the ε₂ of the transitions between bands is already over 1 at 0.3 eV, the lowest energy that is looked at, so no onset is given. A clear window, in which it stays under 1 just above the plasmon, is looked for only where the plasmon lies under 5 eV.", "At 633 nm, depending on the polarisation, the reflectance runs from 87 to 92%, a contrast of 6 points by the unrounded values.", "The absorption of a small sphere of it in water has no strong, clear peak between 0.5 and 5 eV, but rises to 23 μm² per μm³ by 5 eV. The sphere's plasmon needs ε₁ near −3.5 and a small ε₂."]}, "run_times": {"this_property": ["r²SCAN single point with independent-particle optics (11 atoms, 324 k-points, 102 bands, k·p interpolation between the k-points): 59 s on 16 vCPUs (Intel Xeon)."]}}